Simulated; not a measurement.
{"series": "Ions by the loss of CO from BHₙ(CO), in the gas", "what_changes": "the number of H ligands, n", "about": "These values are gathered from the members' own records, and the series may have further members that aren't given here. A pair of members is compared in the methods that have both. The methods disagree on it if two put it in opposite orders, each by more than any stated margin, and it's otherwise too close to tell if one is within that margin. Signs are counted likewise. A percentage is null where the mean size is within the margin. Agreement between methods doesn't show that they're right.", "quantities": [{"quantity": "the threshold at 0 K of dissociative ionisation, in eV", "methods_and_checks": ["A threshold is the least energy that an electron has to bring for the parts at rest, with no barrier or resonance calculated, and a negative one means that the step gives out energy. Single points in PySCF, in a triple-zeta basis with diffuse functions (quadruple zeta for CCSD(T)), on ωB97X-D3(BJ) structures, with a shared spin–orbit shift and, unless the value is vertical, zero-point energy. A member may never have been made. Each ion has the lowest form that any start reached. Other isomers weren't searched for, and may lie lower. The check that follows covers only the members that are marked as within it. On 16 measured thresholds of dissociative ionisation (of halomethanes, three hydrides and three carbonyls), ωB97M-V is off by a mean of 0.25 eV (2.1%), which passes the limit of 3% that was set beforehand, as do its trends."], "members": [{"member": "e⁻ + B(CO) → B⁺ + CO + 2 e⁻", "ωB97M-V": 9.19, "PBE0-D3(BJ)": 10.27, "r²SCAN-D4": 10.68, "B2GP-PLYP-D3(BJ)": 9.46, "CCSD(T)": 8.98}, {"member": "e⁻ + BH(CO) → BH⁺ + CO + 2 e⁻", "ωB97M-V": 11.66, "PBE0-D3(BJ)": 12.13, "r²SCAN-D4": 12.2, "B2GP-PLYP-D3(BJ)": 11.52, "CCSD(T)": 11.38}, {"member": "e⁻ + BH2(CO) → BH2⁺ + CO + 2 e⁻", "ωB97M-V": 10.44, "PBE0-D3(BJ)": 11.0, "r²SCAN-D4": 11.15, "B2GP-PLYP-D3(BJ)": 10.41, "CCSD(T)": 10.3}, {"member": "e⁻ + BH3(CO) → BH3⁺ + CO + 2 e⁻", "ωB97M-V": 12.92, "PBE0-D3(BJ)": 13.17, "r²SCAN-D4": 13.19, "B2GP-PLYP-D3(BJ)": 12.87, "CCSD(T)": 12.93}], "agreement": {"margin": 0.05, "all methods": {"on_each_member's_sign": {"agree": 4, "disagree": 0}, "on_each_pair's_order": {"agree": 6, "disagree": 0}}, "PBE0-D3(BJ) against ωB97M-V": {"on_each_member's_sign": {"agree": 4, "disagree": 0}, "on_each_pair's_order": {"agree": 6, "disagree": 0}, "mean_difference": 0.59, "mean_absolute_difference_as_percent_of_the_mean_size": 5.3, "mean_absolute_difference_in_changes_between_members_as_percent_of_their_mean_size": 20.8}, "r²SCAN-D4 against ωB97M-V": {"on_each_member's_sign": {"agree": 4, "disagree": 0}, "on_each_pair's_order": {"agree": 6, "disagree": 0}, "mean_difference": 0.752, "mean_absolute_difference_as_percent_of_the_mean_size": 6.8, "mean_absolute_difference_in_changes_between_members_as_percent_of_their_mean_size": 30.9}, "B2GP-PLYP-D3(BJ) against ωB97M-V": {"on_each_member's_sign": {"agree": 4, "disagree": 0}, "on_each_pair's_order": {"agree": 6, "disagree": 0}, "mean_difference": 0.0125, "mean_absolute_difference_as_percent_of_the_mean_size": 1.1, "mean_absolute_difference_in_changes_between_members_as_percent_of_their_mean_size": 10.1}, "CCSD(T) against ωB97M-V": {"on_each_member's_sign": {"agree": 4, "disagree": 0}, "on_each_pair's_order": {"agree": 6, "disagree": 0}, "mean_difference": -0.155, "mean_absolute_difference_as_percent_of_the_mean_size": 1.4, "mean_absolute_difference_in_changes_between_members_as_percent_of_their_mean_size": 7.6}}}, {"quantity": "the threshold at 0 K of dissociative attachment, with the electron on what remains, in eV", "methods_and_checks": ["A threshold is the least energy that an electron has to bring for the parts at rest, with no barrier or resonance calculated, and a negative one means that the step gives out energy. Single points in PySCF, in a triple-zeta basis with diffuse functions (quadruple zeta for CCSD(T)), on ωB97X-D3(BJ) structures, with a shared spin–orbit shift and, unless the value is vertical, zero-point energy. A member may never have been made. Each ion has the lowest form that any start reached. Other isomers weren't searched for, and may lie lower. Thresholds of attachment aren't checked against measurements."], "members": [{"member": "e⁻ + B(CO) → B⁻ + CO", "ωB97M-V": 0.62, "PBE0-D3(BJ)": 1.16, "r²SCAN-D4": 1.34, "B2GP-PLYP-D3(BJ)": 0.78, "CCSD(T)": 0.49}, {"member": "e⁻ + BH(CO) → BH⁻ + CO", "ωB97M-V": 1.79, "PBE0-D3(BJ)": 2.22, "r²SCAN-D4": 2.32, "B2GP-PLYP-D3(BJ)": 1.86, "CCSD(T)": 1.49}, {"member": "e⁻ + BH2(CO) → BH2⁻ + CO", "note": "The singlet of BH2⁻ lies too close to its triplet to be sure of its spin.", "ωB97M-V": 2.01, "PBE0-D3(BJ)": 2.16, "r²SCAN-D4": 2.12, "B2GP-PLYP-D3(BJ)": 2.06, "CCSD(T)": 1.83}], "agreement": {"margin": 0.05, "all methods": {"on_each_member's_sign": {"agree": 3, "disagree": 0}, "on_each_pair's_order": {"agree": 2, "disagree": 1}}, "PBE0-D3(BJ) against ωB97M-V": {"on_each_member's_sign": {"agree": 3, "disagree": 0}, "on_each_pair's_order": {"agree": 2, "disagree": 1}, "mean_difference": 0.373, "mean_absolute_difference_as_percent_of_the_mean_size": 25.3, "mean_absolute_difference_in_changes_between_members_as_percent_of_their_mean_size": 28.1}, "r²SCAN-D4 against ωB97M-V": {"on_each_member's_sign": {"agree": 3, "disagree": 0}, "on_each_pair's_order": {"agree": 2, "disagree": 1}, "mean_difference": 0.453, "mean_absolute_difference_as_percent_of_the_mean_size": 30.8, "mean_absolute_difference_in_changes_between_members_as_percent_of_their_mean_size": 43.9}, "B2GP-PLYP-D3(BJ) against ωB97M-V": {"on_each_member's_sign": {"agree": 3, "disagree": 0}, "on_each_pair's_order": {"agree": 3, "disagree": 0}, "mean_difference": 0.0933, "mean_absolute_difference_as_percent_of_the_mean_size": 6.3, "mean_absolute_difference_in_changes_between_members_as_percent_of_their_mean_size": 7.9}, "CCSD(T) against ωB97M-V": {"on_each_member's_sign": {"agree": 3, "disagree": 0}, "on_each_pair's_order": {"agree": 3, "disagree": 0}, "mean_difference": -0.203, "mean_absolute_difference_as_percent_of_the_mean_size": 13.8, "mean_absolute_difference_in_changes_between_members_as_percent_of_their_mean_size": 12.2}}}]}